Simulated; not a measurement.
{"formula": "AuIn", "space_group": "Cmcm", "property": "electric field gradients and quadrupole couplings", "method": {"name": "r²SCAN", "program": "dft", "known_error": "These runs use's own PAW data, which differ from the ground state's."}, "notes": ["The gradients are for atoms at rest. Vzz is the tensor's principal value of largest size. A coupling is the size of eQVzz/h, for the isotope's tabulated quadrupole moment Q (Stone, IAEA, INDC(NDS)-0833, 2021).", "Spin–orbit coupling is left out, which can move the gradients at and beside Au and In. In our tests it moved some heavy elements' by next to nothing, and Bi's in Bi₂Se₃ by over half."], "caution": "Some of these results are doubtful; see the notes after them.", "values": {"sites": {"Au": {"Vzz_1e21_V_per_m2": 14.7, "asymmetry": 0.04, "Vzz_axis": "along a", "isotope": "197Au", "quadrupole_coupling_size_MHz": 195, "highest_NQR_line_MHz": 97.3}, "In": {"Vzz_1e21_V_per_m2": 3.25, "asymmetry": 0.32, "isotope": "115In", "quadrupole_coupling_size_MHz": 60.6, "highest_NQR_line_MHz": 10.0}}}, "structure": {"cell": {"a": 3.696, "b": 10.678, "c": 4.272}, "sites": [["Au", "4c", 0, 0.0911, 0.25], ["In", "4c", 0, 0.3535, 0.25]], "relaxed_in": "r²SCAN", "starting_structure": "a calculated one from the Open Quantum Materials Database"}, "ground_state": {"method": "r²SCAN", "program": "dft", "energy_above_hull_meV_per_atom": 7, "magnetic_order": "none"}, "notes_on_the_results": {"notes": ["By Löwdin's projections in the DFT code, Au's d orbitals hold 9.65 electrons, and dxy + dx²−y² − (dxz + dyz)/2 − dz² is −0.02, with z along the axis of Vzz. These counts move charge from anions to cations, so they compare only between sites with like neighbours, and to about 0.03 electron. A positive imbalance makes Vzz more positive, but uneven p orbitals, which aren't counted, often outweigh it.", "The gradient at Au is less sure than the known error says. Those of linear gold(I) were 11 to 38% too small, and those of square-planar gold(III) up to 1.9 mm/s off, most of all where the measured one is near zero.", "At In, a coarser mesh of k-points may change the gradient by up to a quarter, or by 0.04 × 10²¹ V/m² where it is small.", "The remaining notes are on the crystal's structure and ground state.", "The crystal lies 7 meV per atom above another structure of this formula, one from our own calculations in space group Cmcm too but with its atoms arranged differently."]}, "run_times": {"this_property": ["r²SCAN single point with electric field gradients (4 atoms, 12,096 k-points): 1.8 min on 4 vCPUs (Intel Xeon).", "r²SCAN single point with electric field gradients on a coarser k-mesh as a check (4 atoms, 4,608 k-points): 64 s on 4 vCPUs (Intel Xeon).", "r²SCAN single point (4 atoms, 2,700 k-points): 27 s on 4 vCPUs (AMD EPYC).", "Together these used 13 vCPU-minutes."]}}